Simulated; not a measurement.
{"formula": "LaCo2Ga2B", "space_group": "P4/mmm", "property": "relaxed structure and formation energy", "method": {"name": "r²SCAN", "program": "dft", "known_error": "On magnetic metals in our tests, it missed measured formation enthalpies by 0.08 eV per atom and volumes by 2% on average. Its competing phases and elements may have used any of our builds. Put on one zero, their energies agreed within 0.13 meV per atom in nine of ten, but about one magnetic run in fifty ended in another state."}, "notes": ["A learned potential took the relaxation's first steps, and DFT finished it. No distortion of lower symmetry was looked for, except any that an order of spins or orbitals brings, so the crystal may be unstable against one.", "The hull is built from a list of measured and predicted phases of these elements, in the same method. Most of those were relaxed by a learned potential and then loosely by DFT, which in a few left the potential's cell as it was.", "In our tests the cohesive energies of 22 transition metals missed by 0.4 eV per atom on average, and a compound carries its elements' errors in proportion.", "The states at the Fermi level are averaged over about 0.1 eV.", "Our list of phases has no other structure of this formula, so none was compared.", "r²SCAN puts the magnetic metals Cr, Fe and Co too low in energy beside many of their compounds, so one that has been made can seem unstable, most of all where that element is among its competing phases. In our tests, the formation energies of CoSb, Co₂P, Zr₂Co, HfCo₂, FeGe, FeSi and Cr₃Si lay about 0.1 to 0.2 eV per atom above measured ones, but those of Pt's alloys with Cr or Fe (CrPt₃, FePt, FePt₃ and Fe₃Pt) lay about as far below.", "r²SCAN can give a metal moments that are too large, or that the real one lacks, and can choose the wrong order."], "values": {"formation_energy_eV_per_atom": -0.424, "energy_above_hull_meV_per_atom": 81, "cohesive_energy_eV_per_atom": 4.63, "band_gap_eV": 0.0, "states_at_fermi_level_per_eV_per_atom": 0.39, "unenhanced_sommerfeld_coefficient_mJ_per_K2_per_mol_of_atoms": 0.91, "density_g_per_cm3": 7.45, "volume_Å3_per_atom": 15.13, "magnetic_order": "ferromagnetic", "kind_of_order_is_decided_in_this_method": true, "net_moment_μB_per_formula_unit": 1.81, "dimensions_of_bonding": 3, "is_polar": false, "nearest_neighbours_Å": {"Co–B": 2.0, "Co–Ga": 2.45, "La–B": 2.82}, "neighbours": {"La": "2 B at 2.82 Å (180° apart), 8 Ga at 3.16 Å, 8 Co at 3.46 Å and 4 La at 4.01 Å", "Co": "2 B at 2.00 Å (180° apart) and 4 Ga at 2.45 Å", "Ga": "4 Co at 2.45 Å, 2 Ga at 2.82 and 2.83 Å, 4 La at 3.16 Å and 4 B at 3.17 Å", "B": "4 Co at 2.00 Å and 2 La at 2.82 Å [BCo₄La₂ octahedron]"}, "shortest_distances_of_other_pairs_Å": {"Co–Co": 2.83}, "lowest_mixture_of_other_formulas": [{"formula": "LaGa2", "space_group": "P6/mmm", "share_of_atoms": 0.5, "formation_energy_eV_per_atom": -0.819, "structure_is_from": "the Materials Project"}, {"formula": "CoB", "space_group": "Pnma", "share_of_atoms": 0.333, "formation_energy_eV_per_atom": -0.287, "structure_is_from": "the Materials Project"}, {"formula": "Co", "share_of_atoms": 0.167}], "energy_above_that_mixture_meV_per_atom": 81}, "structure": {"cell": {"a": 4.009, "c": 5.648}, "sites": [["La", "1a", 0, 0, 0], ["Co", "2e", 0, 0.5, 0.5], ["Ga", "2h", 0.5, 0.5, 0.2493], ["B", "1b", 0, 0, 0.5]], "relaxed_in": "r²SCAN", "before_relaxation": {"source": "a calculated one from the Alexandria database", "space_group": "P4/mmm", "cell": {"a": 4.021, "c": 5.677}, "sites": [["La", "1a", 0, 0, 0], ["Co", "2e", 0, 0.5, 0.5], ["Ga", "2h", 0.5, 0.5, 0.2467], ["B", "1b", 0, 0, 0.5]]}}, "notes_on_the_results": {"notes": ["The formation energy is relative to double hcp La, ferromagnetic fcc Co (lower in r²SCAN than its usual form), α-Ga and α-rhombohedral B."]}, "run_times": {"relaxation_and_ground_state": ["The learned potential PET-OMat, first guess at the structure, which DFT may not use (6 atoms): 8 s on 4 vCPUs (Intel Xeon).", "r²SCAN single point, 12 runs: from 7 s (6 atoms, 96 k-points, spin-polarised) to 21 s (12 atoms, 180 k-points, spin-polarised, light settings) on 4 vCPUs (AMD EPYC), summing to 2.5 min.", "r²SCAN single point, 5 runs (spin-polarised): from 10 s (24 atoms, 90 k-points, light settings) to 15 s (24 atoms, 126 k-points, light settings) on 16 vCPUs (AMD EPYC), summing to 64 s.", "r²SCAN relaxation (6 atoms, 392 k-points, spin-polarised, 5 steps): 22 s on 4 vCPUs (AMD EPYC).", "r²SCAN relaxation, 2 runs (12 atoms, spin-polarised): 18 s (200 k-points, 6 steps) and 35 s (432 k-points, 4 steps) on 16 vCPUs (AMD EPYC).", "r²SCAN single point (6 atoms, 360 k-points, spin-polarised, light settings): 25 s on 4 vCPUs (AMD EPYC).", "r²SCAN single point with band energies (6 atoms, 864 k-points, bands at 205 k-points, spin-polarised): 6 s on 16 vCPUs (AMD EPYC).", "Together these used 46 vCPU-minutes."]}}